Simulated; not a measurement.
{"material": "amorphous SiO₂/largely crystalline HfO₂ with an oxide layer of 50% Mg and 50% Sr", "family": "dipole layers between amorphous silica and largely crystalline hafnia", "design": {"dopant": "Mg", "codopant": "Sr", "share": 50}, "added_cations_1e14_per_cm2": {"Mg": 3.63, "Sr": 3.63}, "method": "Learned potentials made this structure. NEP89 quenched the two films, and PET-MAD relaxed them, and then, with every mass set to 25 u, melted the middle of the stack at 5000 K, held it at 3200 K for 4.5 ps, cooled it to 1400 K in 9 ps and then to 100 K, and relaxed it. r²SCAN at 500 eV (PAW, Γ point, dipole correction) then relaxed it for up to 12 steps, towards 0.12 eV/Å. Atoms tagged 0 stayed where the potentials put them, and those tagged 2 moved as one body. The undoped stacks' and crystalline oxides' values were calculated beforehand in the DFT code, with the same PAW files. A threshold shift is the vacuum step of a blank, which is the same stack with a layer of HfO₂, less this stack's.", "check_against_measurements": "This method missed its check: for six elements, differences between mean shifts were 0.32 V off, where 0.25 was allowed and predicting no change gives 0.44. That supports a large change's direction, and not its size. The other quantities are unchecked. Measured with Sr alone, in other stacks: the most negative of five caps of unknown dose (Kirsch et al., Applied Physics Letters, 2008), whose shifts were 0.25 to 0.6 V in size (Sivasubramani et al., VLSI Symposium 2007).", "limits": "There is no silicon channel, gate metal or fixed charge, and the layer was put at the interface by hand. The potentials have no explicit long-range electrostatics. PET-MAD's energies favour large dipoles more than r²SCAN's do, so it probably exaggerates differences between layers. The slab's free faces can set its gap. The melt's height is fixed by an assumed volume for each oxide, which the added thickness mostly repeats.", "note": "This is one small glass. Its step scatters from glass to glass by 0.6 to 1.2 V, depending on the layer, so only the mean of many is a prediction. A state's shares are as the DFT code divides it among the atoms, and another division would give other shares.", "zero_of_the_shifts": "The blank only adds HfO₂ to HfO₂, which should shift nothing, yet its vacuum step lies 0.26 ± 0.05 V from that of the stack with no layer, for an unknown cause. So the zero of these shifts is unsure by about that much, and those from the blank were mostly more negative than the measured ones.", "threshold_shift_of_all_cells_V": {"mean": -0.717, "standard_error": 0.08, "cells": 128, "mean_from_the_stack_with_no_layer": -0.452}, "r2SCAN": {"vacuum_step_hafnia_less_silica_eV": -3.108, "slab_gap_eV": 2.113, "highest_filled_state_shares": {"Si": 0.03, "O": 0.95, "Hf": 0.0, "Sr": 0.0, "Mg": 0.02}, "lowest_empty_state_shares": {"Si": 0.0, "O": 0.39, "Hf": 0.61, "Sr": 0.0, "Mg": 0.0}, "threshold_shift_V": 1.33, "largest_force_left_eV_per_angstrom": 0.121, "dopants": {"Mg": {"effective_coordination_number": 3.78, "oxygen_bond_angstrom": 1.975, "share_of_its_oxygens_on_Si": 0.6, "share_of_its_oxygens_on_Hf": 0.4}, "Sr": {"effective_coordination_number": 5.32, "oxygen_bond_angstrom": 2.565, "share_of_its_oxygens_on_Si": 0.68, "share_of_its_oxygens_on_Hf": 0.41}}, "Si_O_Si_bridges": 41, "oxygens_on_one_Si": 14, "O_O_bonds": 0}, "structure_from_the_learned_potentials": {"cell_angstrom": [10.5, 10.5, 29.0], "elements": "Si O O Si O O O O O O O O O O Si O O O O Si O Si O Si O O O Si O O Si O Si Si O O O O O Si O O Si Si Si Si Si O O O O O O Si Si O O O Si Si Si Si O O O O O O Si Si O O O O O Hf O O Hf Hf O O O Hf Hf O Hf O Hf O O Hf O O O O O O O O O O Hf Hf O Hf O Hf Hf Hf O O Hf O O O O O O O O Hf O O O O O O Hf O O Hf O Hf Hf O Hf O Hf Hf Hf O O O Sr Mg Sr O Mg O O Sr Mg O Mg O O O O Sr", "tags": "0110000011001011011111110101001001100110111010111110011011000011000001101222211212122212221112222212212111211111211122111211212112221111222121221111111111111111", "positions_angstrom": [[5.218, 5.362, 8.187], [1.08, 5.918, 11.878], [8.263, 4.071, 9.73], [4.324, 3.213, 6.298], [1.137, 1.319, 6.114], [6.629, 0.207, 6.316], [0.399, 10.289, 8.268], [4.559, 6.758, 7.628], [3.179, 3.878, 10.122], [3.37, 1.34, 12.87], [2.836, 3.386, 5.656], [2.194, 7.564, 6.844], [0.855, 8.12, 10.151], [7.838, 1.337, 8.433], [1.749, 3.264, 9.597], [9.532, 6.286, 10.315], [4.456, 1.588, 6.427], [9.199, 9.52, 10.006], [7.288, 4.541, 12.075], [10.388, 2.697, 14.47], [5.248, 5.487, 9.765], [4.432, 9.751, 9.61], [3.532, 10.404, 10.803], [5.767, 9.907, 16.13], [0.028, 6.51, 5.695], [0.498, 2.786, 15.995], [10.154, 7.907, 7.849], [0.111, 7.122, 11.231], [5.563, 3.87, 5.422], [4.366, 4.037, 7.72], [2.067, 2.277, 12.437], [4.326, 9.26, 6.475], [7.028, 4.199, 6.124], [9.547, 4.966, 9.348], [10.204, 7.972, 12.541], [3.38, 8.829, 8.84], [7.637, 2.713, 6.332], [5.61, 8.894, 10.313], [4.171, 9.49, 16.253], [1.472, 2.885, 6.392], [4.725, 4.885, 12.138], [6.303, 7.17, 12.199], [6.084, 8.767, 11.89], [0.607, 7.782, 6.526], [1.258, 5.033, 13.216], [0.201, 0.11, 6.647], [6.155, 5.608, 12.626], [5.796, 3.075, 10.549], [9.069, 1.814, 14.435], [7.304, 9.75, 12.02], [4.81, 9.351, 12.806], [1.792, 2.91, 7.984], [9.182, 0.542, 6.335], [4.667, 4.246, 10.638], [7.426, 3.335, 10.919], [9.522, 5.233, 7.745], [8.056, 1.927, 11.319], [1.57, 2.159, 10.88], [10.381, 8.952, 9.081], [7.81, 1.194, 6.832], [5.103, 0.162, 6.868], [3.623, 8.076, 7.414], [0.452, 4.203, 9.724], [0.911, 1.743, 13.503], [5.194, 0.178, 8.476], [0.514, 9.245, 5.811], [6.644, 5.122, 7.419], [0.252, 3.848, 5.919], [9.777, 5.136, 6.158], [3.463, 10.179, 12.423], [2.341, 3.811, 12.919], [8.309, 4.967, 5.436], [9.088, 9.787, 17.869], [5.498, 8.482, 21.753], [5.499, 5.763, 21.569], [2.001, 7.018, 23.151], [2.0, 5.764, 21.569], [5.254, 2.302, 18.418], [9.042, 5.964, 19.417], [5.496, 1.762, 23.142], [6.056, 10.259, 17.768], [3.746, 0.469, 23.507], [3.795, 10.096, 19.689], [7.247, 9.6, 22.039], [0.248, 4.355, 22.057], [1.995, 3.237, 21.76], [3.618, 8.514, 18.079], [7.244, 2.909, 23.577], [8.995, 1.762, 23.145], [8.998, 3.24, 21.764], [3.684, 4.049, 16.079], [3.745, 3.563, 17.964], [7.294, 9.808, 19.888], [7.247, 8.164, 23.573], [1.991, 0.514, 21.556], [9.002, 5.768, 21.575], [8.994, 0.515, 21.556], [2.0, 8.484, 21.753], [0.296, 7.137, 19.256], [0.245, 2.909, 23.578], [5.496, 0.511, 21.555], [8.987, 4.558, 17.932], [3.748, 4.352, 22.049], [1.842, 0.56, 19.437], [0.233, 4.618, 19.896], [5.484, 6.135, 19.504], [3.749, 8.166, 23.572], [1.942, 5.953, 19.409], [7.162, 3.352, 18.268], [0.111, 3.287, 17.981], [7.326, 7.126, 19.626], [6.972, 3.366, 16.273], [5.498, 7.016, 23.152], [5.458, 7.62, 18.023], [2.312, 7.116, 17.451], [2.47, 1.988, 18.163], [7.244, 0.468, 23.512], [3.751, 5.721, 23.524], [1.83, 9.722, 17.904], [7.347, 1.855, 19.745], [0.215, 1.885, 19.435], [3.749, 9.6, 22.035], [7.282, 4.636, 19.935], [8.87, 7.23, 17.582], [7.249, 5.721, 23.529], [3.617, 7.192, 19.696], [8.999, 8.487, 21.761], [0.201, 9.898, 19.936], [9.034, 0.682, 19.391], [5.498, 3.236, 21.758], [0.256, 5.721, 23.532], [1.994, 1.762, 23.144], [10.444, 4.184, 13.77], [5.703, 0.695, 19.5], [7.366, 8.57, 18.14], [5.607, 4.874, 17.981], [0.25, 9.602, 22.037], [0.243, 0.467, 23.512], [9.001, 7.019, 23.157], [0.128, 8.459, 17.575], [7.247, 4.354, 22.054], [8.822, 1.99, 17.71], [3.746, 2.91, 23.573], [0.253, 8.165, 23.571], [7.135, 5.947, 16.1], [2.388, 5.543, 16.122], [9.458, 10.458, 12.401], [1.76, 4.617, 17.828], [7.847, 1.661, 15.878], [6.077, 5.449, 14.204], [2.23, 9.536, 13.245], [5.261, 3.146, 14.454], [7.739, 0.342, 10.016], [6.832, 8.667, 16.068], [1.094, 7.978, 13.921], [0.543, 8.707, 15.687], [1.704, 6.07, 14.386], [6.145, 0.739, 15.335], [3.678, 4.602, 19.811], [2.055, 0.208, 15.528]]}, "structure_after_r2SCAN": {"cell_angstrom": [10.5, 10.5, 29.0], "elements": "Si O O Si O O O O O O O O O O Si O O O O Si O Si O Si O O O Si O O Si O Si Si O O O O O Si O O Si Si Si Si Si O O O O O O Si Si O O O Si Si Si Si O O O O O O Si Si O O O O O Hf O O Hf Hf O O O Hf Hf O Hf O Hf O O Hf O O O O O O O O O O Hf Hf O Hf O Hf Hf Hf O O Hf O O O O O O O O Hf O O O O O O Hf O O Hf O Hf Hf O Hf O Hf Hf Hf O O O Sr Mg Sr O Mg O O Sr Mg O Mg O O O O Sr", "tags": "0110000011001011011111110101001001100110111010111110011011000011000001101222211212122212221112222212212111211111211122111211212112221111222121221111111111111111", "positions_angstrom": [[5.218, 5.362, 8.187], [1.137, 5.847, 11.694], [8.161, 4.099, 9.726], [4.324, 3.213, 6.298], [1.137, 1.319, 6.114], [6.629, 0.207, 6.316], [0.399, 10.289, 8.268], [4.559, 6.758, 7.628], [3.108, 4.068, 10.103], [3.447, 1.321, 12.832], [2.836, 3.386, 5.656], [2.194, 7.564, 6.844], [0.859, 8.104, 10.139], [7.838, 1.337, 8.433], [1.748, 3.307, 9.554], [9.5, 6.251, 10.275], [4.456, 1.588, 6.427], [9.223, 9.514, 10.03], [7.234, 4.531, 12.134], [10.458, 2.587, 14.2], [5.287, 5.527, 9.762], [4.466, 9.73, 9.572], [3.621, 10.453, 10.753], [5.903, 9.886, 15.653], [0.028, 6.51, 5.695], [0.661, 2.658, 15.671], [10.154, 7.907, 7.849], [0.116, 7.05, 11.147], [5.563, 3.87, 5.422], [4.366, 4.037, 7.72], [2.163, 2.219, 12.282], [4.326, 9.26, 6.475], [7.028, 4.199, 6.124], [9.493, 4.915, 9.329], [10.207, 7.797, 12.523], [3.38, 8.829, 8.84], [7.637, 2.713, 6.332], [5.603, 8.822, 10.265], [4.324, 9.47, 15.873], [1.472, 2.885, 6.392], [4.678, 5.046, 12.146], [6.407, 7.202, 12.152], [6.138, 8.774, 11.812], [0.607, 7.782, 6.526], [1.279, 4.972, 13.029], [0.201, 0.11, 6.647], [6.141, 5.69, 12.644], [5.677, 3.138, 10.642], [9.153, 1.703, 14.172], [7.329, 9.79, 11.907], [4.881, 9.337, 12.761], [1.792, 2.91, 7.984], [9.182, 0.542, 6.335], [4.6, 4.367, 10.653], [7.34, 3.356, 10.916], [9.522, 5.233, 7.745], [7.956, 1.961, 11.33], [1.729, 2.111, 10.73], [10.381, 8.952, 9.081], [7.81, 1.194, 6.832], [5.103, 0.162, 6.868], [3.623, 8.076, 7.414], [0.363, 4.104, 9.74], [0.949, 1.657, 13.234], [5.194, 0.178, 8.476], [0.514, 9.245, 5.811], [6.644, 5.122, 7.419], [0.252, 3.848, 5.919], [9.777, 5.136, 6.158], [3.558, 10.17, 12.341], [2.356, 3.75, 12.798], [8.309, 4.967, 5.436], [9.206, 9.775, 17.404], [5.666, 8.425, 21.285], [5.667, 5.706, 21.1], [2.169, 6.961, 22.682], [2.168, 5.707, 21.1], [5.424, 2.202, 17.925], [9.215, 5.922, 18.93], [5.664, 1.705, 22.674], [6.311, 10.257, 17.268], [3.914, 0.412, 23.038], [3.978, 10.04, 19.259], [7.415, 9.543, 21.571], [0.416, 4.298, 21.588], [2.163, 3.18, 21.292], [3.783, 8.453, 17.644], [7.413, 2.853, 23.108], [9.163, 1.706, 22.676], [9.166, 3.184, 21.295], [3.828, 3.859, 15.655], [3.917, 3.477, 17.542], [7.449, 9.737, 19.414], [7.415, 8.107, 23.104], [2.159, 0.457, 21.087], [9.17, 5.712, 21.106], [9.163, 0.458, 21.087], [2.168, 8.428, 21.284], [0.475, 7.064, 18.823], [0.414, 2.852, 23.109], [5.664, 0.455, 21.086], [9.201, 4.53, 17.438], [3.916, 4.295, 21.58], [2.01, 0.489, 19.002], [0.394, 4.54, 19.44], [5.676, 6.11, 19.032], [3.917, 8.109, 23.103], [2.146, 5.894, 18.952], [7.282, 3.332, 17.828], [0.295, 3.226, 17.631], [7.526, 7.074, 19.123], [7.251, 3.332, 15.839], [5.667, 6.959, 22.683], [5.619, 7.631, 17.624], [2.554, 7.008, 17.029], [2.626, 1.893, 17.728], [7.413, 0.411, 23.043], [3.919, 5.664, 23.055], [2.026, 9.654, 17.501], [7.477, 1.814, 19.317], [0.384, 1.794, 19.045], [3.917, 9.544, 21.567], [7.484, 4.599, 19.469], [9.079, 7.176, 17.077], [7.417, 5.664, 23.061], [3.794, 7.135, 19.284], [9.167, 8.43, 21.293], [0.348, 9.792, 19.435], [9.157, 0.634, 18.944], [5.666, 3.18, 21.289], [0.424, 5.665, 23.064], [2.163, 1.705, 22.675], [10.425, 4.141, 13.593], [5.881, 0.608, 19.024], [7.52, 8.48, 17.565], [5.696, 4.772, 17.597], [0.418, 9.546, 21.569], [0.411, 0.411, 23.044], [9.169, 6.962, 22.689], [0.259, 8.489, 17.252], [7.416, 4.298, 21.586], [8.988, 1.964, 17.344], [3.914, 2.853, 23.104], [0.421, 8.108, 23.102], [8.293, 5.538, 15.13], [2.686, 5.459, 15.733], [9.529, 10.247, 12.4], [1.953, 4.533, 17.404], [7.934, 1.514, 15.581], [6.17, 5.547, 14.221], [2.29, 9.51, 13.069], [5.5, 3.081, 14.083], [7.781, 0.388, 10.039], [7.0, 8.685, 15.549], [1.25, 7.945, 13.736], [0.65, 8.781, 15.383], [1.72, 6.01, 14.19], [6.213, 0.754, 14.893], [3.802, 4.516, 19.397], [2.228, 0.325, 15.274]]}, "run_times": ["melt and quench of 2 cells with the learned potential PET-MAD, 64 runs (160 atoms): 1,977 to 6,755 s each on 4 vCPUs (AMD EPYC, Intel Xeon).", "r²SCAN relaxation, 128 runs (160 atoms): 87 to 1,146 s each on 16 vCPUs (AMD EPYC, Intel Xeon).", "HSE06 single point, 4 runs (160 atoms): 406 to 487 s each on 16 vCPUs (AMD EPYC)."]}